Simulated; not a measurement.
{"formula": "HfNi4Ga3", "space_group": "P4/mmm", "property": "orbital make-up of the electronic states", "method": {"name": "r²SCAN, with Löwdin's projections of the states", "program": "our DFT code", "known_error": "In our tests on 61 crystals, our DFT code and VASP agreed within 0.05 eV on a centre and 1 point on a share nine times in ten, but another choice of orbitals often changes a share by 10 to 60% of itself, and typically moves a centre by 0.1 eV, or by 0.3 for an early metal's d and 0.7 for a metal's p."}, "notes": ["Our DFT code projects the states on free atoms' orbitals, made orthogonal by Löwdin's method, and our own script averages over energy, so counts and shares are approximate.", "A shell's centre is the mean energy of the middle 80% of its filled states, over all its element's atoms, and its marks are the means around their 10% and 90% points. Its count includes its share of the bonds, so a formally empty shell has one too.", "Energies are from the Fermi level, and states are counted down to −12 eV, or −17 for Hf 5d, Ga 4s and Ga 4p. A shell may have gaps between its marks, so its centre is a mean and needn't be a level. Weight in a distant band can pull a mark far out, and the centre too.", "Densities of states are of both spins, and are converged to about 5%, except beside narrow peaks and in dips. Those at the Fermi level are averaged over about 0.1 eV, so beside a steep edge they take in its tail.", "The rest of the states lies in shells that aren't named, such as most elements' outer s, or in no orbital, as between the atoms. Most metals' empty p shells aren't projected on, so their neighbours' counts and shares take in part of that weight.", "These states are calculated without spin–orbit coupling, which would split Hf 5d."], "values": {"filled_shells": {"Hf 5d": {"electrons_per_atom": 3.2, "centre_eV": -3.26, "lower_mark_eV": -6.7, "upper_mark_eV": -0.8}, "Ni 3d": {"electrons_per_atom": 8.9, "centre_eV": -2.26, "lower_mark_eV": -3.7, "upper_mark_eV": -1.0}, "Ga 4s": {"electrons_per_atom": 1.1, "centre_eV": -7.61, "lower_mark_eV": -10.4, "upper_mark_eV": -3.6}, "Ga 4p": {"electrons_per_atom": 2.5, "centre_eV": -4.22, "lower_mark_eV": -8.4, "upper_mark_eV": -1.1}}, "states_at_the_fermi_level_per_eV_per_atom": 0.47, "mean_states_per_eV_per_atom_in_ranges_from_the_fermi_level": {"−1.5 to 0 eV": 0.6, "−0.3 to 0 eV": 0.54, "0 to 0.3 eV": 0.43, "0 to 1.5 eV": 0.39}, "shares_at_the_fermi_level_percent": {"Ni 3d": 54, "Ga 4p": 20, "Hf 5d": 15, "Ga 4s": 4, "the rest": 7}, "states_at_the_fermi_level_per_eV_per_atom_of_its_element": {"Hf 5d": 0.57, "Ni 3d": 0.5, "Ga 4s": 0.052, "Ga 4p": 0.25}}, "structure": {"cell": {"a": 4.154, "c": 5.973}, "sites": [["Hf", "1a", 0, 0, 0], ["Ni", "4i", 0, 0.5, 0.2673], ["Ga", "1b", 0, 0, 0.5], ["Ga", "1c", 0.5, 0.5, 0], ["Ga", "1d", 0.5, 0.5, 0.5]], "relaxed_in": "r²SCAN", "starting_structure": "a calculated one from the Alexandria database"}, "ground_state": {"method": "r²SCAN", "program": "our DFT code", "energy_above_hull_meV_per_atom": 77, "magnetic_order": "none"}, "notes_on_the_results": {"notes": ["Within 1.5 eV of the Fermi level the density of states, per eV and atom and averaged over about 0.1 eV, is highest (1.27) at the lower end of that range. Within 1.5 eV of the Fermi level it is lowest (0.26) at +1.30 eV."]}, "run_times": {"this_property": ["Our DFT code, r²SCAN single point with density of states (8 atoms, 486 k-points, 2,816-point k-mesh for the density of states): 50 s on 4 vCPUs (AMD EPYC)."]}}